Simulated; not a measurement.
{"material": "amorphous SiO₂/largely crystalline HfO₂ with an oxide layer of 50% Ga and 50% Po", "family": "dipole layers between amorphous silica and largely crystalline hafnia", "design": {"dopant": "Ga", "codopant": "Po", "share": 50}, "added_cations_1e14_per_cm2": {"Ga": 3.63, "Po": 3.63}, "method": "Learned potentials made this structure. NEP89 quenched the two films, and PET-MAD relaxed them, and then, with every mass set to 25 u, melted the middle of the stack at 5000 K, held it at 3200 K for 4.5 ps, cooled it to 1400 K in 9 ps and then to 100 K, and relaxed it. r²SCAN at 500 eV (PAW, Γ point, dipole correction) then relaxed it for up to 12 steps, towards 0.12 eV/Å. Atoms tagged 0 stayed where the potentials put them, and those tagged 2 moved as one body. The undoped stacks' and crystalline oxides' values were calculated beforehand in the DFT code, with the same PAW files. A threshold shift is the vacuum step of a blank, which is the same stack with a layer of HfO₂, less this stack's.", "check_against_measurements": "This method missed its check: for six elements, differences between mean shifts were 0.32 V off, where 0.25 was allowed and predicting no change gives 0.44. That supports a large change's direction, and not its size. The other quantities are unchecked. No measured shift was compared for Ga. No measured shift was compared for Po.", "limits": "There is no silicon channel, gate metal or fixed charge, and the layer was put at the interface by hand. The potentials have no explicit long-range electrostatics. PET-MAD's energies favour large dipoles more than r²SCAN's do, so it probably exaggerates differences between layers. The slab's free faces can set its gap. The melt's height is fixed by an assumed volume for each oxide, which the added thickness mostly repeats.", "note": "This is one small glass. Its step scatters from glass to glass by 0.6 to 1.2 V, depending on the layer, so only the mean of many is a prediction. A state's shares are as the DFT code divides it among the atoms, and another division would give other shares.", "zero_of_the_shifts": "The blank only adds HfO₂ to HfO₂, which should shift nothing, yet its vacuum step lies 0.26 ± 0.05 V from that of the stack with no layer, for an unknown cause. So the zero of these shifts is unsure by about that much, and those from the blank were mostly more negative than the measured ones.", "threshold_shift_of_all_cells_V": {"mean": -0.516, "standard_error": 0.066, "cells": 127, "mean_from_the_stack_with_no_layer": -0.252}, "r2SCAN": {"vacuum_step_hafnia_less_silica_eV": -0.41, "slab_gap_eV": 2.395, "highest_filled_state_shares": {"Si": 0.0, "O": 0.96, "Hf": 0.04, "Po": 0.0, "Ga": 0.0}, "lowest_empty_state_shares": {"Si": 0.01, "O": 0.47, "Hf": 0.04, "Po": 0.36, "Ga": 0.12}, "threshold_shift_V": -0.551, "largest_force_left_eV_per_angstrom": 0.123, "dopants": {"Ga": {"effective_coordination_number": 3.65, "oxygen_bond_angstrom": 1.833, "share_of_its_oxygens_on_Si": 0.67, "share_of_its_oxygens_on_Hf": 0.2}, "Po": {"effective_coordination_number": 3.79, "oxygen_bond_angstrom": 2.112, "share_of_its_oxygens_on_Si": 0.0, "share_of_its_oxygens_on_Hf": 0.81}}, "Si_O_Si_bridges": 42, "oxygens_on_one_Si": 12, "O_O_bonds": 0}, "structure_from_the_learned_potentials": {"cell_angstrom": [10.5, 10.5, 29.0], "elements": "Si O Si O O Si Si O Si O O O O Si O Si O O O O Si O Si O O Si Si Si O O O O Si O O Si O O O Si O O O Si O Si O O O O O O O Si Si O O O O O O O Si Si Si O Si O O Si O O Hf Hf Hf Hf Hf O O O Hf Hf O Hf Hf O O O O O O Hf O O O O O O Hf Hf O Hf O O O O O O Hf O O O Hf O Hf O Hf Hf O O O O O Hf O Hf O O O O O Hf Hf O Hf Hf O O O O O O O O Po Ga O O O Ga O O O O O O Po O Ga O Po O O O Ga Po", "tags": "1111001010010000000001011110000101010010101000101011001100011111111100112221222221112211211212121111121211121212221211212212121212211221211121221111111111111111111111", "positions_angstrom": [[7.359, 4.866, 9.022], [7.91, 7.092, 13.859], [1.055, 1.58, 11.231], [3.233, 4.769, 16.209], [0.617, 8.298, 5.674], [5.634, 7.336, 8.355], [5.812, 4.534, 11.665], [6.863, 6.361, 8.805], [2.768, 0.332, 13.568], [8.092, 10.269, 7.751], [0.619, 5.64, 5.81], [4.948, 7.907, 9.644], [3.835, 1.949, 5.184], [0.667, 4.243, 6.64], [4.625, 6.351, 7.529], [8.202, 0.136, 6.156], [4.425, 3.103, 7.426], [7.179, 9.641, 5.344], [0.771, 4.534, 8.239], [8.822, 2.155, 8.385], [4.677, 1.736, 8.264], [6.335, 4.254, 10.138], [8.435, 2.931, 7.018], [2.787, 9.476, 9.421], [5.798, 8.66, 13.426], [6.343, 7.087, 13.492], [3.206, 3.587, 10.38], [1.352, 7.004, 6.27], [7.817, 1.752, 6.033], [5.42, 7.312, 5.183], [9.778, 3.491, 6.318], [0.32, 9.045, 10.293], [3.579, 0.453, 5.827], [7.328, 0.813, 12.735], [2.006, 3.444, 6.208], [3.916, 8.859, 10.432], [9.753, 10.49, 5.676], [1.272, 7.04, 7.904], [3.176, 7.826, 11.405], [5.799, 8.831, 5.749], [4.81, 10.059, 11.021], [2.869, 7.014, 5.722], [1.839, 3.019, 11.16], [7.788, 0.97, 8.799], [6.238, 1.427, 8.588], [0.658, 9.84, 6.172], [8.812, 4.943, 9.737], [2.009, 0.063, 5.617], [0.62, 6.061, 10.346], [0.725, 9.852, 7.781], [8.087, 0.513, 10.288], [9.173, 9.67, 12.263], [3.978, 0.544, 7.405], [3.627, 3.347, 6.03], [9.995, 8.446, 11.541], [1.027, 0.966, 9.749], [5.976, 8.555, 7.342], [4.214, 4.76, 5.431], [7.401, 4.099, 7.541], [9.238, 7.036, 17.453], [0.383, 7.823, 12.724], [3.875, 2.282, 9.633], [9.588, 5.802, 10.881], [1.464, 5.747, 9.016], [8.661, 0.632, 11.768], [5.967, 6.077, 12.243], [1.245, 9.915, 9.294], [8.968, 7.32, 10.995], [4.566, 9.791, 5.266], [4.319, 6.324, 5.926], [9.981, 1.646, 11.833], [2.838, 4.964, 9.537], [6.826, 4.415, 22.285], [9.414, 2.662, 23.384], [4.163, 9.664, 23.377], [7.732, 2.585, 19.417], [9.416, 9.661, 23.381], [8.267, 0.915, 23.809], [5.417, 6.162, 21.801], [2.695, 6.164, 21.996], [1.58, 4.415, 22.288], [5.52, 5.893, 19.654], [10.039, 9.529, 15.465], [0.426, 2.672, 19.591], [9.413, 6.16, 23.383], [5.457, 4.417, 23.76], [1.538, 8.284, 20.148], [10.436, 6.322, 15.269], [0.207, 7.917, 23.75], [2.711, 6.398, 13.995], [5.764, 3.84, 15.402], [1.58, 7.915, 22.28], [1.942, 1.151, 14.711], [8.265, 4.415, 23.812], [1.473, 0.944, 20.088], [0.206, 4.41, 23.758], [0.883, 9.214, 17.976], [1.166, 6.125, 17.735], [0.343, 8.015, 16.41], [4.096, 8.237, 15.398], [2.818, 9.204, 13.865], [6.829, 7.91, 22.282], [6.694, 1.132, 15.275], [2.692, 2.667, 22.0], [7.355, 9.57, 16.996], [6.475, 0.934, 20.059], [6.718, 6.095, 17.887], [0.168, 2.657, 21.802], [5.941, 0.651, 17.076], [7.947, 6.16, 21.99], [6.53, 7.642, 19.975], [5.414, 2.673, 21.801], [6.83, 0.914, 22.282], [2.692, 9.665, 21.989], [2.741, 8.095, 18.497], [5.456, 0.916, 23.749], [7.212, 2.987, 14.448], [0.105, 9.798, 19.715], [8.266, 7.907, 23.809], [0.843, 3.779, 14.639], [7.942, 2.666, 21.995], [3.016, 7.918, 23.807], [2.304, 8.157, 16.307], [4.163, 2.666, 23.386], [3.448, 6.406, 19.406], [1.577, 0.914, 22.282], [9.388, 1.285, 19.554], [3.016, 0.913, 23.808], [6.605, 3.566, 12.672], [0.165, 9.666, 21.796], [5.457, 7.915, 23.753], [7.662, 7.987, 18.335], [5.332, 5.391, 16.576], [3.016, 4.418, 23.817], [4.165, 6.165, 23.386], [2.598, 4.765, 18.398], [5.416, 9.66, 21.794], [9.311, 3.891, 19.044], [4.132, 9.396, 19.016], [6.699, 4.31, 20.161], [0.172, 6.16, 21.803], [8.543, 4.335, 14.971], [0.206, 0.91, 23.756], [7.939, 9.662, 22.0], [2.799, 4.386, 14.295], [0.38, 2.011, 14.658], [4.21, 4.116, 11.584], [5.462, 6.644, 14.828], [1.766, 4.166, 20.119], [5.58, 10.373, 12.61], [9.146, 1.524, 14.7], [1.87, 0.561, 12.205], [4.404, 7.211, 17.117], [4.287, 0.863, 13.454], [9.582, 5.102, 12.319], [7.142, 2.224, 17.652], [9.991, 4.986, 17.122], [4.461, 1.455, 18.177], [2.16, 7.739, 12.839], [1.104, 3.38, 17.756], [8.18, 10.061, 14.876], [8.926, 8.859, 19.467], [4.736, 9.893, 16.067], [4.628, 4.511, 18.291], [9.217, 5.764, 13.974], [4.357, 0.649, 20.019]]}, "structure_after_r2SCAN": {"cell_angstrom": [10.5, 10.5, 29.0], "elements": "Si O Si O O Si Si O Si O O O O Si O Si O O O O Si O Si O O Si Si Si O O O O Si O O Si O O O Si O O O Si O Si O O O O O O O Si Si O O O O O O O Si Si Si O Si O O Si O O Hf Hf Hf Hf Hf O O O Hf Hf O Hf Hf O O O O O O Hf O O O O O O Hf Hf O Hf O O O O O O Hf O O O Hf O Hf O Hf Hf O O O O O Hf O Hf O O O O O Hf Hf O Hf Hf O O O O O O O O Po Ga O O O Ga O O O O O O Po O Ga O Po O O O Ga Po", "tags": "1111001010010000000001011110000101010010101000101011001100011111111100112221222221112211211212121111121211121212221211212212121212211221211121221111111111111111111111", "positions_angstrom": [[7.36, 4.866, 9.006], [7.885, 7.004, 13.872], [1.031, 1.58, 11.266], [3.154, 4.703, 16.079], [0.617, 8.298, 5.674], [5.634, 7.336, 8.355], [5.829, 4.493, 11.624], [6.863, 6.361, 8.805], [2.728, 0.242, 13.608], [8.092, 10.269, 7.751], [0.619, 5.64, 5.81], [4.96, 7.935, 9.636], [3.835, 1.949, 5.184], [0.667, 4.243, 6.64], [4.625, 6.351, 7.529], [8.202, 0.136, 6.156], [4.425, 3.103, 7.426], [7.179, 9.641, 5.344], [0.771, 4.534, 8.239], [8.822, 2.155, 8.385], [4.677, 1.736, 8.264], [6.344, 4.217, 10.098], [8.435, 2.931, 7.018], [2.766, 9.47, 9.421], [5.852, 8.62, 13.381], [6.332, 7.026, 13.428], [3.2, 3.568, 10.379], [1.352, 7.004, 6.27], [7.817, 1.752, 6.033], [5.42, 7.312, 5.183], [9.778, 3.491, 6.318], [0.286, 9.054, 10.288], [3.579, 0.453, 5.827], [7.294, 0.836, 12.718], [2.006, 3.444, 6.208], [3.898, 8.848, 10.424], [9.753, 10.49, 5.676], [1.272, 7.04, 7.904], [3.162, 7.779, 11.357], [5.799, 8.831, 5.749], [4.76, 10.053, 11.049], [2.869, 7.014, 5.722], [1.846, 3.007, 11.191], [7.788, 0.97, 8.799], [6.238, 1.427, 8.588], [0.658, 9.84, 6.172], [8.822, 4.952, 9.697], [2.009, 0.063, 5.617], [0.619, 6.065, 10.344], [0.725, 9.852, 7.781], [8.08, 0.489, 10.278], [9.128, 9.662, 12.264], [3.978, 0.544, 7.405], [3.627, 3.347, 6.03], [9.965, 8.45, 11.535], [1.028, 0.966, 9.781], [5.976, 8.555, 7.342], [4.214, 4.76, 5.431], [7.401, 4.099, 7.541], [9.161, 6.856, 17.317], [0.358, 7.826, 12.71], [3.86, 2.265, 9.626], [9.579, 5.801, 10.853], [1.465, 5.746, 9.014], [8.63, 0.631, 11.767], [6.004, 6.047, 12.149], [1.229, 9.92, 9.3], [8.95, 7.313, 10.983], [4.566, 9.791, 5.266], [4.319, 6.324, 5.926], [9.946, 1.641, 11.827], [2.829, 4.948, 9.544], [6.745, 4.196, 22.137], [9.332, 2.443, 23.236], [4.082, 9.445, 23.229], [7.68, 2.408, 19.31], [9.335, 9.442, 23.233], [8.186, 0.696, 23.661], [5.336, 5.944, 21.653], [2.614, 5.945, 21.848], [1.498, 4.196, 22.14], [5.45, 5.69, 19.527], [9.948, 9.297, 15.402], [0.378, 2.461, 19.427], [9.332, 5.941, 23.235], [5.376, 4.198, 23.612], [1.458, 8.081, 20.014], [10.418, 6.094, 15.197], [0.126, 7.698, 23.602], [2.63, 6.218, 13.821], [5.655, 3.694, 15.246], [1.499, 7.696, 22.132], [1.918, 0.96, 14.823], [8.184, 4.196, 23.664], [1.439, 0.738, 19.922], [0.125, 4.191, 23.61], [0.815, 9.019, 17.86], [1.084, 5.946, 17.659], [0.321, 7.813, 16.322], [4.081, 8.113, 15.349], [2.813, 9.103, 13.814], [6.748, 7.69, 22.134], [6.602, 0.987, 15.206], [2.612, 2.448, 21.852], [7.323, 9.439, 16.895], [6.389, 0.721, 19.845], [6.72, 5.846, 17.756], [0.087, 2.438, 21.654], [5.881, 0.542, 17.037], [7.866, 5.942, 21.842], [6.445, 7.436, 19.825], [5.333, 2.454, 21.653], [6.749, 0.696, 22.134], [2.611, 9.446, 21.841], [2.678, 7.916, 18.424], [5.375, 0.697, 23.601], [7.152, 2.828, 14.392], [0.005, 9.615, 19.584], [8.185, 7.688, 23.661], [0.818, 3.595, 14.518], [7.861, 2.447, 21.847], [2.935, 7.699, 23.659], [2.294, 7.94, 16.233], [4.082, 2.447, 23.238], [3.38, 6.207, 19.256], [1.496, 0.695, 22.134], [9.341, 1.049, 19.403], [2.935, 0.694, 23.66], [6.63, 3.53, 12.624], [0.084, 9.447, 21.648], [5.376, 7.696, 23.605], [7.573, 7.792, 18.2], [5.294, 5.241, 16.467], [2.935, 4.199, 23.669], [4.084, 5.946, 23.238], [2.523, 4.572, 18.246], [5.334, 9.441, 21.646], [9.261, 3.688, 18.946], [4.056, 9.252, 18.912], [6.625, 4.097, 20.015], [0.091, 5.941, 21.655], [8.474, 4.203, 14.962], [0.126, 0.69, 23.608], [7.858, 9.443, 21.852], [2.736, 4.253, 14.197], [0.373, 1.848, 14.774], [4.227, 4.082, 11.568], [5.396, 6.529, 14.696], [1.716, 3.935, 19.96], [5.548, 10.354, 12.631], [9.13, 1.372, 14.784], [1.804, 0.564, 12.275], [4.48, 7.09, 17.042], [4.231, 0.817, 13.473], [9.556, 5.057, 12.267], [7.111, 2.123, 17.517], [9.89, 4.842, 17.023], [4.345, 1.328, 18.079], [2.129, 7.652, 12.774], [1.026, 3.169, 17.573], [8.129, 9.931, 14.871], [8.848, 8.636, 19.323], [4.707, 9.769, 16.002], [4.563, 4.335, 18.141], [9.147, 5.627, 13.934], [4.262, 0.489, 19.899]]}, "run_times": ["melt and quench of 2 cells with the learned potential PET-MAD, 64 runs (166 atoms): 2,006 to 6,921 s each on 4 vCPUs (AMD EPYC, Intel Xeon).", "r²SCAN relaxation, 128 runs (166 atoms): 451 to 1,874 s each on 16 vCPUs (AMD EPYC, Intel Xeon).", "HSE06 single point, 4 runs (166 atoms): 658 to 1,834 s each on 16 vCPUs (AMD EPYC, Intel Xeon)."]}